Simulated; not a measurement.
{"formula": "RbTlCaCl4", "space_group": "I4mm", "property": "refractive index and optical absorption", "method": {"name": "r²SCAN+rVV10 by independent particles, moved to HSE06's gap, without excitons, local fields, phonons or spin–orbit coupling", "program": "dft", "known_error": "In our tests on 54 crystals with direct gaps over 1.2 eV, it missed the refractive index measured below the gap by 3% on average, while Abbe numbers were about a quarter too high, and absorption near the edge was often only half the measured."}, "notes": ["If p, d or f levels of Tl form a band edge, spin–orbit coupling mixes them, which can shrink the spread between polarisations.", "The onsets share the error of HSE06's gap. In our tests on ten halides of Tl or Pb, HSE06 without spin–orbit coupling missed the measured gap by 0.3 eV on average, either way.", "In our tests on five halides of Tl or Pb, HSE06's gap with the coupling was 0.4 to 1.0 eV narrower than the measured one.", "Coordinates of k are in the reciprocal axes of the conventional cell.", "The remaining notes are on the crystal's structure and ground state.", "Without spin–orbit coupling, the gap in r²SCAN+rVV10 of a halide of Tl or Pb is typically about 10% too narrow.", "With spin–orbit coupling a gap in r²SCAN+rVV10 is usually too narrow, so it needn't be nearer the real one than the gap without."], "caution": "Some of these results are doubtful; see the notes after them.", "values": {"refractive_index_at_long_wavelengths": 1.72, "electronic_permittivity": 2.96, "refractive_index_at_589_nm": 1.75, "refractive_index_at_589_nm_by_polarisation": {"across c": 1.74, "along c": 1.77}, "birefringence_at_long_wavelengths": 0.032, "birefringence_at_589_nm": 0.034, "abbe_number": 32, "onset_of_direct_absorption_at_1_per_μm_eV": 5.49, "onset_above_band_gap_eV": 0.01, "onset_of_direct_absorption_at_10_per_μm_eV": 5.73, "direct_absorption_at_589_nm_per_μm": 0, "efficiency_of_an_ideal_solar_cell_0.5_μm_thick_by_direct_absorption_percent": 0.0}, "structure": {"cell": {"a": 5.267, "c": 16.111}, "sites": [["Rb", "2a", 0, 0, 0], ["Tl", "2a", 0, 0, 0.2837], ["Ca", "2a", 0, 0, 0.6399], ["Cl", "2a", 0, 0, 0.47], ["Cl", "2a", 0, 0, 0.8057], ["Cl", "4b", 0, 0.5, 0.1379]], "relaxed_in": "r²SCAN+rVV10", "starting_structure": "a calculated one from the Alexandria database"}, "ground_state": {"method": "r²SCAN+rVV10", "program": "dft", "energy_above_hull_meV_per_atom": 53, "magnetic_order": "none"}, "notes_on_the_results": {"notes": ["Every transition is moved up by 0.68 eV, which makes the least direct gap 5.49 eV, as in HSE06. That is also its band gap, to within 0.02 eV.", "The transition across r²SCAN+rVV10's least direct gap, at a point near k = (0.5, 0, 0), is allowed: its Kane energy 2|p|²/m is 1.53 eV, as a mean over polarisations (2.2 across c and 0.11 along c).", "Some polarisation reaches 1 per μm at 5.49 eV, and at 5.71 eV all of them do, a spread of 0.22 eV. By axis, it is first reached at 5.49 eV across c and 5.71 eV along c.", "Up to 12 eV, the mean ε₂, smoothed by 0.1 eV, has peaks of 3.6 at 7.4 eV, 2.8 at 9.2 eV and 3.4 at 10.0 eV.", "Spin–orbit coupling, which is left out, narrows the least direct gap by 0.41 eV, and may move the onsets by as much."]}, "run_times": {"this_property": ["HSE06 single point with band energies (7 atoms, 32 k-points, bands at 3 k-points): 10 s on 16 vCPUs (Intel Xeon).", "r²SCAN+rVV10 single point with independent-particle optics (7 atoms, 72 k-points, 75 bands, k·p interpolation between the k-points): 31 s on 4 vCPUs (Intel Xeon).", "r²SCAN+rVV10 single point with independent-particle optics (7 atoms, 72 k-points, 1 k-point for the optics, 27 empty bands): 28 s on 4 vCPUs (Intel Xeon).", "Together these used 6.6 vCPU-minutes."]}}